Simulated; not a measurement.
{"title": "A matched pair for the selective deposition of HfO₂: HfCp(NMe₂)₃, with iPrOH as the inhibitor, on W(110) and on SiO₂", "precursor": "HfCp(NMe₂)₃ [(cyclopentadienyl)tris(dimethylamido)hafnium]", "inhibitor": "iPrOH [isopropanol]", "co-reactant": "H₂O [water]", "series": ["Selective deposition: HfCp(NMe₂)₃ [(cyclopentadienyl)tris(dimethylamido)hafnium], after each inhibitor, on two surfaces. The first is bare W(110), and the second is amorphous SiO₂ with 4.1 OH per nm²"], "method": "Plane-wave PAW DFT, on periodic slabs. Learned potentials quenched any glass and proposed the poses and paths, and r²SCAN+rVV10 refined the lowest, so it gives the structures, bond lengths and charges. The other functionals' energies are single points on those structures, with hybrids only where the slab has a gap. A lower pose or path may exist, and only a few sorts of first reaction were searched. On a layer those were up to three sorts at what is left of the surface, and one attack on the inhibitor.", "known_errors": "Such calculations failed our test of whether they predict a measured selectivity. A kinetic rule, which we fixed beforehand, turned their energies into a call of growth on one surface, on the other, or with no selectivity. It was right for 22 of 50 published cases (44%), where always saying “no selectivity” is right for 25. Of the 25 selective cases it got 6 and had 3 backwards, and it called 9 of the other 25 selective. Where all the functionals agreed it was right for 19 of 38. On 24 further cases it got 11, as does that same guess. This tests the slabs, the energies and that rule together, and says nothing of any one energy's accuracy. The simpler comparisons of rates that are given here weren't tested themselves, and neither they nor the methods' agreement should be read as a forecast of whether or where a film grows. Each surface is one small, ideal patch, which is taken to stay as it is. A rate is that of the most reactive site that was found, however scarce, so a face with few such sites can seem as reactive as one with many. Steps, grain boundaries, dirt, later reactions, the precursor's decomposition in the gas and the growth of nuclei are left out, so a ratio of first steps' rates isn't a film's selectivity. This method's transition states missed our check against measurements: r²SCAN+rVV10 put 18 of 19, mostly of small molecules on silicon and metals, lower against the gas than experiments do, and was off by 0.38 eV on average (76% of their mean size, or 3.7 decades in a rate at 250 °C), and rev-vdW-DF2 by 0.30 eV (59%). A second check judged r²SCAN+rVV10's mean errors by pass marks that we fixed beforehand. Its measurements are mostly of small molecules, and its desorptions mostly of weakly bound ones, near 200 K. The 55 free-energy barriers to desorption from metals were 22% off, mostly too high, which passes, but is no better than guessing one value for all (rev-vdW-DF2 was 30% off, mostly too low, and misses). Without Au and Ag r²SCAN+rVV10's error is 32%, which would miss. The 31 on bare oxides and graphite were 18% off, which passes (rev-vdW-DF2 was 29% off, and misses). The 20 prefactors of desorption were 1.5 decades off, mostly too high, which only just passes, but is no better than guessing one value for all. The 16 free-energy barriers to a first reaction on metals were 26% off, mostly too low, which misses (rev-vdW-DF2 was 26% off, mostly too low, and misses). The 14 free-energy barriers to a layer's decomposition on metals were 51% off, mostly too high, which misses, and is no better than guessing one value for all (rev-vdW-DF2 was 50% off, and misses). The worst was four times too high, in a perfect layer that left its fragments no free site, and 3 more layers gave no value. The 10 chances that a precursor reacts at a collision were 4.2 decades off, too high in 8, which misses, and is no better than guessing one value for all (rev-vdW-DF2 was 4.0 decades off, too high in 8, and misses). About half of those references are our estimates from the dose that saturates a face, whereas the calculation is for its best site. The 12 chances that H₂ or CH₄ reacts at a collision with a metal were 1.6 decades off, too high in 12, which passes (rev-vdW-DF2 was 1.0 decades off, too high in 10, and passes). The 43 full layers' densities were 27% off, which misses. On metals the outcome was right for 42 of 43 molecules that react on heating, and 18 of 27 that leave whole, which misses. Another 5 of its slowest cases hadn't ended. No rate was checked for a precursor of Mo, Ru or Hf, on a native oxide, or for any precursor on a layer. The SiO₂ slab isn't in its lowest form. The values here count from the slab as it was prepared, unless they say otherwise.", "definitions": "Energies are electronic ones, in eV, with no zero-point term. A binding energy, a top and a reaction energy count from the surface and the molecule apart, and are negative where they lie lower. A reaction's top is its highest saddle, or what stands in for one, and its products may lie higher still. Its barrier is that top above the whole molecule's bound state, as it's given. No barrier was searched between that state and the gas or a path's start, so the desorption barrier is taken as the binding's size. A reaction's values are those of the site where its path was followed, and its product may lie lower at another. A table of the fastest reaction's rates takes each method's own fastest at each temperature. But on a layer each reaction's way in from the gas was followed too, and gives the top where it's the harder step. A layer's loss counts from the intact layer, with any co-reactant apart. It's that of one of the better-held molecules, so a weaker one may go sooner, and the last ones later. A method that has no value for it is given r²SCAN+rVV10's in the fates. Those and the uptakes are a freshly dosed layer's, before any co-reactant. A star marks what is bound to the surface, and ·H a molecule or ligand that has taken up a hydrogen.", "rates": {"about": "Rates are by transition-state theory, from each named method's energies on r²SCAN+rVV10's structures, with a value for each temperature. The spread is the range of the methods' logarithms. rev-vdW-DF2 and optB88-vdW are close kin, so their agreement shows little. Gases are ideal, with their translation, rigid rotation, symmetry number and spin. Calculated vibrations are r²SCAN+rVV10's harmonic ones, of the whole molecule and of the surface's light atoms that it engages. A small imaginary one counts as real, and any under 50 cm⁻¹ is raised to that. Estimated vibrations come from a rule of ours, which turns a gas's rigid motions into soft vibrations and is fitted to calculated ones, so their prefactors are only typical ones. On 919 calculated states, most of them outside that fit, it misses the free energy's thermal part by 12% on average (about 13-fold in a rate at 280 °C), and by far more with bulky ligands, so it's shifted to match a like calculated state where there is one. For a bulky precursor that is bonded or reacting on an insulator's layer, that shift instead comes from fits of ours to how tightly its structure is held, made on about 4,000 calculated states. With each face left out in turn, they miss those states' thermal part by 5% on average (about threefold in a rate at 250 °C). They're less sure in the most crowded states, and at a top that is no saddle. On a conductor's layer the same fits are used, and are less sure, since they were made on insulators. They're corrected there by half of their mean miss on the clean face, for that precursor or else for others. Every site is taken to cover 0.2 nm², to match the calculated one, to ignore its neighbours and to trap each molecule that strikes it while it's empty. Desorption follows from that by detailed balance. “At once” marks a constant over kT/h, about 10¹³ s⁻¹, where this theory fails and no spread is given. A reaction's rate is how fast an unreacted site is converted for good, if that were its only reaction. A product can fall back until its by-product leaves, or until a further step uses it up, which is assumed to take a second. Only the time that a site spends unreacted is counted, so a rate can exceed that step's. A layer's group that leaves as a molecule counts as lost only once it's in the gas. An H atom that splits off an arriving molecule on a metal is assumed not to return. The rate includes the wait for a molecule, so it can't exceed the collisions, and methods that all reach that limit may still differ on the barrier. Tunnelling, other conformers and a weakly bound molecule's free gliding are left out, so the spread isn't the whole error. These are single steps on an ideal face, and not rates of growth.", "celsius": [150, 250, 350], "pressures_Pa": {"precursor": 10, "inhibitor": 100, "co-reactant": 100}}, "surfaces": {"W(110)": {"is": "bare W(110)", "work_function_eV": {"r²SCAN+rVV10": 4.99}}, "SiO₂": {"is": "amorphous SiO₂ with 4.1 OH per nm²", "note": "This is one patch of 1.5 nm² of one glass, whose sites differ from each other and from other patches'. It has strained small rings, and hollows about 5 Å deep.", "slab's_band_edges_from_the_vacuum_eV": {"r²SCAN+rVV10": {"highest_filled": -8.15, "lowest_empty": -1.93}, "HSE06-D3(BJ)": {"highest_filled": -9.09, "lowest_empty": -1.75}}}}, "precursor_on_the_clean_surfaces": {"W(110)": {"cell": "1.13 nm², 64 atoms before the gas, 3×3 k-points and 510 eV", "doubts": ["Some of these results are doubtful; see the notes after them."], "whole_molecule": {"held_by": "3 bonds between its Hf and the face's W, 7 bonds between its C and the face's W and 2 bonds between its N and the face's W", "shortest_distances_Å": {"its Hf to the face's W": 2.91, "its C to the face's W": 2.22, "its N to the face's W": 2.3}, "its_most_stretched_bond": "Hf–C, by 90%", "bader_charge_of_the_bound_molecule_e": -1.34, "binding_energy_eV": {"r²SCAN+rVV10": -4.46, "rev-vdW-DF2": -3.85, "optB88-vdW": -3.6, "spread": "0.86 eV (19%)"}, "vibrations": "calculated", "desorption": {"log10_prefactor_per_second_at_250_C": 22.3, "log10_rate_constant_per_second": {"r²SCAN+rVV10": [-31.5, -21.2, -14.2], "rev-vdW-DF2": [-24.2, -15.3, -9.3], "optB88-vdW": [-21.2, -12.9, -7.2], "spread": [10.3, 8.3, 7.0]}}}, "fastest_reaction_by_r²SCAN+rVV10_at_250_C": {"equation": "HfCp(NMe₂)₃ → C₁₁H₂₂HfN₃* + H*, by C–H scission", "doubts": ["Its top is the highest structure on the lowest way through all that DFT's search calculated, and may be no true saddle.", "Some of these results are doubtful; see the notes after them."], "sort": "scission of one of its C–H bonds", "lengths_at_its_top_Å": {"C–H, parting": 1.48}, "bader_charge_of_the_gas's_atoms_at_its_end_e": -2.16, "barrier_eV": {"r²SCAN+rVV10": 0.51, "rev-vdW-DF2": 0.52, "optB88-vdW": 0.62, "spread": "0.11 eV (22%)"}, "vibrations": "calculated", "log10_prefactor_per_second_at_250_C": 12.9, "notes_on_the_results": {"doubts": ["An approximate top stands in for its transition state, so its rate is rough.", "On its path the molecule comes near its periodic image, so the values include that contact."]}}, "log10_rate_of_the_fastest_reaction_per_site_per_second": {"r²SCAN+rVV10": [4.1, 4.1, 4.0], "rev-vdW-DF2": [4.1, 4.1, 4.0], "optB88-vdW": [4.1, 4.1, 4.0], "spread": [0.0, 0.0, 0.0]}, "other_reactions": [{"equation": "HfCp(NMe₂)₃ → Hf(C₅H₅)(NMe₂)₂* + NMe₂*", "doubts": ["Some of these results are doubtful; see the notes after them."], "notes_on_the_results": {"doubts": ["On its path the molecule comes near its periodic image, so the values include that contact.", "Its reaction energy is that of a lower form of the product, to which no way was calculated."]}}, {"equation": "HfCp(NMe₂)₃ → Hf(NMe₂)₃* + C₅H₅*", "no_result": "DFT followed it, but its top, its product or its rate was unsound, so its values are left out. As calculated it wasn't clearly faster than those that are given, though it might be."}], "notes_on_the_results": {"doubts": ["The bound molecule comes within 2.2 Å of its periodic image, so its energy includes that contact.", "The bound molecule has a bond far longer than in the gas (Hf–C, by 90%), so it's only loosely called whole. Its binding, and the barriers that count from it, are those of a molecule that has already opened or partly come apart."]}}, "SiO₂": {"cell": "1.45 nm², 101 atoms before the gas, 1×1 k-points and 540 eV", "doubts": ["Some of these results are doubtful; see the notes after them."], "whole_molecule": {"held_by": "1 hydrogen bond between its N and the face's H", "shortest_distances_Å": {"its N to the face's H": 1.6}, "its_most_stretched_bond": "Hf–N, by 5%", "bader_charge_of_the_bound_molecule_e": 0.15, "binding_energy_eV": {"r²SCAN+rVV10": -1.3, "rev-vdW-DF2": -1.15, "optB88-vdW": -1.51, "HSE06-D3(BJ)": -1.37, "ωB97M-V": -1.32, "spread": "0.36 eV (28%)"}, "vibrations": "calculated", "desorption": {"log10_prefactor_per_second_at_250_C": 20.6, "log10_rate_constant_per_second": {"r²SCAN+rVV10": [6.2, 9.0, 10.9], "rev-vdW-DF2": [8.0, 10.4, 12.0], "optB88-vdW": [3.7, 6.9, 9.1], "HSE06-D3(BJ)": [5.4, 8.3, 10.3], "ωB97M-V": [6.0, 8.8, 10.7], "spread": [4.3, 3.5, 2.9]}}}, "fastest_reaction_by_r²SCAN+rVV10_at_250_C": {"equation": "O–H* + HfCp(NMe₂)₃ → O–Hf(C₅H₅)(NMe₂)₂* + HNMe₂", "sort": "exchange of its NMe₂ with the face's O–H", "lengths_at_its_top_Å": {"O–H, parting": 1.85, "H–N, forming": 1.02, "Hf–O, forming": 2.92}, "barrier_eV": "Its top lies below the bound state that is given.", "reaction_energy_with_the_by_product_in_the_gas_eV": {"r²SCAN+rVV10": -1.74, "rev-vdW-DF2": -1.66, "optB88-vdW": -1.95, "HSE06-D3(BJ)": -1.9, "ωB97M-V": -1.85, "spread": "0.29 eV (17%)"}, "desorption_barrier_of_the_by_product_eV": {"r²SCAN+rVV10": 0.58, "rev-vdW-DF2": 0.46, "optB88-vdW": 0.57, "HSE06-D3(BJ)": 0.44, "ωB97M-V": 0.62, "spread": "0.18 eV (31%)"}, "vibrations": "calculated"}, "log10_rate_of_the_fastest_reaction_per_site_per_second": {"r²SCAN+rVV10": [4.1, 4.1, 4.0], "rev-vdW-DF2": [4.1, 4.1, 4.0], "optB88-vdW": [4.1, 4.1, 4.0], "HSE06-D3(BJ)": [4.1, 4.1, 4.0], "ωB97M-V": [4.1, 4.1, 4.0], "spread": [0.0, 0.0, 0.0]}, "other_reactions": [{"equation": "O–H* + HfCp(NMe₂)₃ → O–Hf(NMe₂)₃* + CpH", "doubts": ["Some of these results are doubtful; see the notes after them."], "r²SCAN+rVV10": {"reaction_energy_with_the_by_product_in_the_gas_eV": -0.67}, "notes_on_the_results": {"doubts": ["Another proposed path, which might be lower, came to nothing in DFT."]}}], "notes_on_the_results": {"doubts": ["One of its paths starts from a minimum at about -1.8 eV in r²SCAN+rVV10, which lies below the bound molecule but wasn't counted as whole. A molecule that settles there is held more firmly, and may face higher barriers, than is given."]}}}, "inhibitor_on_the_clean_surfaces": {"W(110)": {"cell": "1.13 nm², 64 atoms before the gas, 3×3 k-points and 540 eV", "whole_molecule": {"held_by": "1 bond between its O and the face's W", "shortest_distances_Å": {"its O to the face's W": 2.17}, "bader_charge_of_the_bound_molecule_e": 0.0, "binding_energy_eV": {"r²SCAN+rVV10": -1.22, "rev-vdW-DF2": -1.04, "optB88-vdW": -1.09, "spread": "0.18 eV (15%)"}, "vibrations": "calculated", "desorption": {"log10_prefactor_per_second_at_250_C": 16.3, "log10_rate_constant_per_second": {"r²SCAN+rVV10": [3.0, 5.5, 7.2], "rev-vdW-DF2": [5.1, 7.3, 8.7], "optB88-vdW": [4.5, 6.8, 8.3], "spread": [2.1, 1.8, 1.5]}}}, "fastest_reaction_by_r²SCAN+rVV10_at_250_C": {"equation": "iPrOH → OiPr* + H*, by O–H scission", "doubts": ["Some of these results are doubtful; see the notes after them."], "sort": "scission of its O–H bond", "lengths_at_its_top_Å": {"O–H, parting": 1.18}, "bader_charge_of_the_gas's_atoms_at_its_end_e": -1.17, "barrier_eV": {"r²SCAN+rVV10": 0.28, "rev-vdW-DF2": 0.3, "optB88-vdW": 0.35, "spread": "0.07 eV (25%)"}, "vibrations": "calculated", "log10_prefactor_per_second_at_250_C": 12.4, "notes_on_the_results": {"doubts": ["Its reaction energy is that of a lower form of the product, to which no way was calculated."]}}, "log10_rate_of_the_fastest_reaction_per_site_per_second": {"r²SCAN+rVV10": [5.5, 5.5, 5.4], "rev-vdW-DF2": [5.5, 5.5, 5.4], "optB88-vdW": [5.5, 5.5, 5.4], "spread": [0.0, 0.0, 0.0]}, "other_reactions": [{"equation": "iPrOH → C₃H₇O* + H*, by C–H scission", "notes_on_the_results": {"doubts": ["A path with a saddle 0.79 eV lower was passed over, for its poorer product or its other stages."]}}]}, "SiO₂": {"cell": "1.45 nm², 101 atoms before the gas, 1×1 k-points and 540 eV", "whole_molecule": {"held_by": "1 hydrogen bond between its O and the face's H and 1 hydrogen bond between its H and the face's O", "shortest_distances_Å": {"its O to the face's H": 1.59, "its H to the face's O": 1.89}, "bader_charge_of_the_bound_molecule_e": 0.05, "binding_energy_eV": {"r²SCAN+rVV10": -1.09, "rev-vdW-DF2": -1.05, "optB88-vdW": -1.22, "HSE06-D3(BJ)": -1.11, "ωB97M-V": -1.06, "spread": "0.17 eV (16%)"}, "vibrations": "calculated", "desorption": {"log10_prefactor_per_second_at_250_C": 17.3, "log10_rate_constant_per_second": {"r²SCAN+rVV10": [5.5, 7.8, 9.3], "rev-vdW-DF2": [5.9, 8.1, 9.6], "optB88-vdW": [3.9, 6.5, 8.2], "HSE06-D3(BJ)": [5.2, 7.5, 9.1], "ωB97M-V": [5.8, 8.0, 9.5], "spread": [2.0, 1.6, 1.4]}}}, "fastest_reaction_by_r²SCAN+rVV10_at_250_C": {"equation": "OH* + iPrOH → OiPr* + H₂O", "sort": "condensation of its O–H with the face's O–H group", "lengths_at_its_top_Å": {"O–H, parting": 1.16, "Si–O, forming": 1.79, "H–O, forming": 1.2}, "barrier_eV": {"r²SCAN+rVV10": 1.44, "rev-vdW-DF2": 1.44, "optB88-vdW": 1.55, "HSE06-D3(BJ)": 1.63, "ωB97M-V": 1.59, "spread": "0.19 eV (13%)"}, "reaction_energy_with_the_by_product_in_the_gas_eV": {"r²SCAN+rVV10": -0.15, "rev-vdW-DF2": -0.14, "optB88-vdW": -0.22, "HSE06-D3(BJ)": -0.16, "ωB97M-V": -0.19, "spread": "0.08 eV (53%)"}, "desorption_barrier_of_the_by_product_eV": "The products lie under 0.1 eV higher apart than where the path ended, which may be a strained state.", "vibrations": "calculated", "log10_prefactor_per_second_at_250_C": 11.5}, "log10_rate_of_the_fastest_reaction_per_site_per_second": {"r²SCAN+rVV10": [-3.1, -3.1, -2.7], "rev-vdW-DF2": [-3.6, -3.6, -3.1], "optB88-vdW": [-3.8, -2.9, -2.5], "HSE06-D3(BJ)": [-4.0, -4.3, -4.1], "ωB97M-V": [-4.0, -3.9, -4.1], "spread": [0.9, 1.4, 1.6]}, "other_reactions": [{"equation": "iPrOH → OiPr* + H*, by O–H scission, opening one of the face's Si–O bonds", "doubts": ["Some of these results are doubtful; see the notes after them."], "notes_on_the_results": {"doubts": ["At 250 °C its product mostly falls back.", "A stretch of its way has no located saddle, and a higher one may lie there.", "A path with a saddle 0.37 eV lower was passed over, for its poorer product or its other stages."]}}]}}, "inhibitor_layers": {"W(110)": {"form": "a layer of C₃H₇O from iPrOH, held by O–W bonds (iPrOH → C₃H₇O* + ½ H₂)", "molecules_in_the_cell": 6, "molecules_per_nm2": 4.0, "height_Å": 4.6, "bonds_to_the_face": {"O–W": {"for_each_molecule": 2.7, "mean_Å": 2.2}}, "share_of_the_face_hidden_from_above": 0.89, "widest_opening_from_above_Å": 1.3, "widest_opening_with_one_missing_Å": 2.4, "energy_of_adding_the_first_eV": {"r²SCAN+rVV10": -1.94, "rev-vdW-DF2": -1.75, "optB88-vdW": -1.84, "spread": "0.19 eV (10%)"}, "loss_by_heat": {"equation": "C₃H₇O* → C₃H₇* + O*", "doubts": ["Some of these results are doubtful; see the notes after them."], "top_eV": {"r²SCAN+rVV10": 0.58, "rev-vdW-DF2": 0.64, "optB88-vdW": 0.63, "spread": "0.06 eV (10%)"}, "reaction_energy_eV": {"r²SCAN+rVV10": -0.84, "rev-vdW-DF2": -0.67, "optB88-vdW": -0.61, "spread": "0.23 eV (27%)"}, "vibrations": "estimated", "log10_rate_of_crossing_its_top_per_molecule_per_second": {"r²SCAN+rVV10": [6.0, 7.4, 8.4], "rev-vdW-DF2": [5.3, 6.9, 7.9], "optB88-vdW": [5.4, 6.9, 8.0], "spread": [0.7, 0.5, 0.5]}, "notes_on_the_results": {"doubts": ["Its top has no imaginary vibration among the atoms that were moved, so it's very flat, or needs more of the face to move.", "Its saddle is DFT's version of a proposed path's top, and wasn't joined to the reactants and the product, so a higher one may lie on the way.", "In C₃H₇O* → C₃H₇* + O* nothing was followed to the gas. Its products were reached by no joined path, and may still lie far above their lowest places. So the molecule may decompose nearly as fast as it crosses that top.", "The layer is crowded, in that its weakest molecule gains 0.8 eV less than a lone one in r²SCAN+rVV10. Any one molecule's loss can relieve that, so a fast loss may only thin the layer."]}}, "loss_by_H₂O": {"equation": "C₃H₇O* + H₂O → iPrOH + OH*", "doubts": ["Some of these results are doubtful; see the notes after them."], "top_eV": {"r²SCAN+rVV10": -0.28, "rev-vdW-DF2": -0.22, "optB88-vdW": -0.27, "spread": "0.06 eV (21%)"}, "note": "In r²SCAN+rVV10 its top is crossed far faster than this, and the rate is set by the escape of what leaves.", "reaction_energy_with_the_by_product_adsorbed_eV": {"r²SCAN+rVV10": -0.37, "rev-vdW-DF2": -0.31, "optB88-vdW": -0.37, "spread": "0.06 eV (16%)"}, "reaction_energy_with_the_by_product_in_the_gas_eV": {"r²SCAN+rVV10": 0.71, "rev-vdW-DF2": 0.62}, "the_same_with_the_product_settled_to_a_lower_form_which_the_rates_do_not_use_eV": {"r²SCAN+rVV10": 0.38, "rev-vdW-DF2": 0.35, "optB88-vdW": 0.47, "spread": "0.12 eV (32%)"}, "vibrations": "calculated", "notes_on_the_results": {"doubts": ["This is of H₂O's binding. The face has rearranged under the bound molecule, in that 1 of its W–O bonds parted. The binding includes that, and no barrier to it was searched for.", "The layer is crowded, in that its weakest molecule gains 0.8 eV less than a lone one in r²SCAN+rVV10. Any one molecule's loss can relieve that, so a fast loss may only thin the layer."]}}}, "SiO₂": {"form": "a layer of C₃H₇O and H from iPrOH, held by O–Si bonds, in which each molecule has opened one of the face's own bonds (iPrOH → C₃H₇O* + H*)", "doubts": ["Some of these results are doubtful; see the notes after them."], "molecules_in_the_cell": 2, "molecules_per_nm2": 1.4, "height_Å": 3.8, "bonds_to_the_face": {"O–Si": {"for_each_molecule": 1.0, "mean_Å": 1.61}}, "hydrogen_bonds": {"the face's O–H to its O": {"for_each_molecule": 0.5, "mean_Å": 1.75}}, "share_of_the_face_hidden_from_above": 0.33, "widest_opening_from_above_Å": 7.3, "widest_opening_with_one_missing_Å": 10.6, "face's_protons_left_in_the_cell": {"O–H": 8}, "energy_of_adding_the_first_eV": {"r²SCAN+rVV10": -1.43, "rev-vdW-DF2": -1.35, "optB88-vdW": -1.52, "HSE06-D3(BJ)": -1.41, "ωB97M-V": -1.42, "spread": "0.17 eV (12%)"}, "notes_on_the_results": {"doubts": ["By r²SCAN+rVV10 this form wouldn't be taken up in 100 s at 100 Pa and then stay for a second, between 100 and 300 °C, so the layer may not form.", "The layer that we call full hides 33% of the face, not counting the face's own groups, and has an opening 7.3 Å wide. One more molecule can be added, and only our criterion on its energy stops the layer there.", "Its first molecule's energy is -1.43 eV in r²SCAN+rVV10, where the separate calculation of its reactions on the clean face gave -0.89, at another site or in another pose or cell.", "The layer with a hole lies 0.8 eV above the best packing of as many molecules, and one of its face's atoms is 3.2 Å from its place on the clean face. So the hole may be more reactive than a site that was never filled."]}}}, "precursor_on_a_full_layer": {"W(110)": {"note": "These take the layer as given, though r²SCAN+rVV10 doesn't show it to stay at 150 or 250 or 350 °C.", "cell": "1.48 nm², with 150 atoms in the slab and its layer, 2×2 k-points and a cutoff of 540 eV", "not_searched": ["The clean face's reaction HfCp(NMe₂)₃ → Hf(NMe₂)₃* + C₅H₅* wasn't searched here."], "whole_molecule": {"held_by": "no bond or hydrogen bond, going by distances", "shortest_distances_Å": {"its N to an inhibitor's H": 2.55}, "height_of_its_Hf_above_the_undisturbed_layer's_highest_heavy_atom_Å": 3.9, "bader_charge_of_the_bound_molecule_e": 0.01, "binding_energy_eV": {"r²SCAN+rVV10": -0.79, "rev-vdW-DF2": -0.66, "optB88-vdW": -0.95, "spread": "0.29 eV (37%)"}, "vibrations": "estimated", "desorption": {"log10_prefactor_per_second_at_250_C": 19.1, "log10_rate_constant_per_second": {"r²SCAN+rVV10": [11.0, 12.6, "at once"], "rev-vdW-DF2": [12.5, "at once", "at once"], "optB88-vdW": [9.1, 11.0, 12.3], "spread": [3.4, null, null]}}}, "fastest_reaction_by_r²SCAN+rVV10_at_250_C": {"equation": "HfCp(NMe₂)₃ → C₁₁H₂₂HfN₃* + H*, by C–H scission", "doubts": ["Some of these results are doubtful; see the notes after them."], "sort": "scission of one of its C–H bonds", "lengths_at_its_top_Å": {"C–H, parting": 1.76}, "barrier_eV": {"r²SCAN+rVV10": 1.77, "rev-vdW-DF2": 2.06, "optB88-vdW": 2.22, "spread": "0.45 eV (25%)"}, "top_eV": {"r²SCAN+rVV10": 0.98, "rev-vdW-DF2": 1.39, "optB88-vdW": 1.27, "spread": "0.41 eV (42%)"}, "reaction_energy_eV": {"r²SCAN+rVV10": 0.46, "rev-vdW-DF2": 0.9, "optB88-vdW": 0.76, "spread": "0.44 eV (96%)"}, "vibrations": "estimated", "log10_prefactor_per_second_at_250_C": 10.1, "notes_on_the_results": {"doubts": ["By r²SCAN+rVV10 at 250 °C its H could return within a second, so its rate holds only if that H is carried off."]}}, "log10_rate_of_the_fastest_reaction_per_site_per_second": {"r²SCAN+rVV10": [-15.2, -13.3, -12.0], "rev-vdW-DF2": [-20.2, -17.3, -15.4], "optB88-vdW": [-18.7, -16.1, -14.3], "spread": [5.0, 4.0, 3.4]}, "other_reactions": [{"equation": "HfCp(NMe₂)₃ → Hf(C₅H₅)(NMe₂)₂* + NMe₂*", "doubts": ["Some of these results are doubtful; see the notes after them."], "r²SCAN+rVV10": {"top_eV": 2.34, "reaction_energy_eV": 1.06}, "notes_on_the_results": {"doubts": ["Its product has a HfC₉H₁₇N₂ with no bond to the face or the layer. Whether that would stay wasn't calculated."]}}]}, "SiO₂": "It wasn't calculated, since this layer isn't shown to stay at any of these temperatures, by any of the methods."}, "precursor_on_a_layer_with_one_molecule_missing": {"W(110)": {"note": "These take the layer as given, though r²SCAN+rVV10 doesn't show it to stay at 150 or 250 or 350 °C.", "cell": "1.48 nm², with 139 atoms in the slab and its layer, 2×2 k-points and a cutoff of 540 eV", "not_searched": ["The clean face's reaction HfCp(NMe₂)₃ → Hf(NMe₂)₃* + C₅H₅* wasn't searched here."], "whole_molecule": {"held_by": "no bond or hydrogen bond, going by distances", "shortest_distances_Å": {"its Hf to an inhibitor's H": 3.0}, "height_of_its_Hf_above_the_undisturbed_layer's_highest_heavy_atom_Å": 3.2, "bader_charge_of_the_bound_molecule_e": 0.01, "binding_energy_eV": {"r²SCAN+rVV10": -0.76, "rev-vdW-DF2": -0.63, "optB88-vdW": -0.93, "spread": "0.30 eV (39%)"}, "vibrations": "estimated", "desorption": {"log10_prefactor_per_second_at_250_C": 19.1, "log10_rate_constant_per_second": {"r²SCAN+rVV10": [11.4, 12.9, "at once"], "rev-vdW-DF2": ["at once", "at once", "at once"], "optB88-vdW": [9.4, 11.2, 12.5]}}}, "fastest_reaction_by_r²SCAN+rVV10_at_250_C": {"equation": "HfCp(NMe₂)₃ → C₁₁H₂₂HfN₃* + H*, by C–H scission", "doubts": ["Some of these results are doubtful; see the notes after them."], "sort": "scission of one of its C–H bonds", "lengths_at_its_top_Å": {"C–H, parting": 1.57}, "barrier_eV": {"r²SCAN+rVV10": 1.0, "rev-vdW-DF2": 1.13, "optB88-vdW": 1.18, "spread": "0.18 eV (18%)"}, "reaction_energy_eV": {"r²SCAN+rVV10": -0.38, "rev-vdW-DF2": -0.02, "optB88-vdW": -0.26, "spread": "0.36 eV (95%)"}, "vibrations": "estimated", "log10_prefactor_per_second_at_250_C": 11.7, "notes_on_the_results": {"doubts": ["By r²SCAN+rVV10 at 250 °C its H could return within a second, so its rate holds only if that H is carried off.", "Its saddle wasn't followed down to the reactants and the products."]}}, "log10_rate_of_the_fastest_reaction_per_site_per_second": {"r²SCAN+rVV10": [-4.9, -4.6, -4.4], "rev-vdW-DF2": [-8.1, -7.2, -6.6], "optB88-vdW": [-5.0, -4.7, -4.5], "spread": [3.2, 2.6, 2.2]}, "other_reactions": [{"equation": "HfCp(NMe₂)₃ → Hf(C₅H₅)(NMe₂)₂* + NMe₂*", "doubts": ["Some of these results are doubtful; see the notes after them."], "r²SCAN+rVV10": {"reaction_energy_eV": 0.73}, "notes_on_the_results": {"doubts": ["At 250 °C its product mostly falls back.", "Its saddle wasn't followed down to the reactants and the products.", "Its product has a HfC₉H₁₇N₂ with no bond to the face or the layer. Whether that would stay wasn't calculated.", "The search moved inhibitors by up to 1.8 Å across the face, and the energies include that. No barrier to those moves was calculated, so the layer may block more than this shows."]}}]}, "SiO₂": "It wasn't calculated, since this layer isn't shown to stay at any of these temperatures, by any of the methods."}, "comparison": {"about": "These are calculated steps on ideal slabs, and no forecast of whether or where a film grows, even where the methods agree. A rule that we built on such steps called 22 of 50 published cases of selective deposition rightly (44%), where always saying “no selectivity” gets 25. What follows comes from the same states as the rates above. The precursor's uptake is how often an empty site gains it for at least a second. Where the bound molecule stays that long, every collision is assumed to count, less any that a calculated saddle before that state turns back. Otherwise it's the collisions times the chance of its likeliest reaction that leaves its central atom there. It has a range where a product can fall back or carry that atom off, or where the whole molecule, if it ignored its neighbours, would fill most sites but leaves within a second, as the further step that uses that state up takes a second or no time. Where r²SCAN+rVV10 has a by-product leave within that second, its calculated exit is the further step, and gives no range. By our own criterion the inhibitor stays where a lone molecule takes the layer's form within 100 s at 100 Pa, and then can't return to the gas within a second. A form that loses an H to a metal, or an acidic one to a bare metallic nitride's N or a metal's adsorbed O (whose hop to the metal is assumed), stays instead unless it's over 0.2 eV uphill in free energy, with that H adsorbed or gone as H₂ at 0.1 Pa, and always where we lack the H's energy. The layer is then taken to be complete, unless heat removes one of its molecules, or takes one over the top of a scission on a metal (other than a β hydrogen's), within a second, which may only thin it, and the precursor then has no rate. Nor has it where a form that wouldn't last crosses such a top, or loses one of two fragments other than H, sooner than it returns to the gas. Otherwise, where no form stays the surface is taken to be clean, though a few molecules may still break there, and where only another form does, whose layer wasn't calculated, the precursor has no rate. A layer is full by our own cut-off on what a further molecule gains, and a missing molecule's site is as it was before the inhibitor came. Further bonds, cross-links and reactions of a molecule's leftover ligands are left out, and only a few sorts of loss were searched. A form that has given off a by-product is assumed not to return, though on a hydroxylated oxide it might, by taking a neighbouring OH's proton.", "the_inhibitor's_fate": {"W(110)": {"r²SCAN+rVV10": ["thins or decomposes", "thins or decomposes", "thins or decomposes"], "rev-vdW-DF2": ["thins or decomposes", "thins or decomposes", "thins or decomposes"], "optB88-vdW": ["thins or decomposes", "thins or decomposes", "thins or decomposes"]}, "SiO₂": {"r²SCAN+rVV10": ["doesn't stay by the paths that were found", "doesn't stay by the paths that were found", "has no known fate (its layer's energies and a lone molecule's disagree)"], "rev-vdW-DF2": ["doesn't stay by the paths that were found", "doesn't stay by the paths that were found", "has no known fate (its layer's energies and a lone molecule's disagree)"], "optB88-vdW": ["doesn't stay by the paths that were found", "has no known fate (its layer's energies and a lone molecule's disagree)", "has no known fate (its layer's energies and a lone molecule's disagree)"], "HSE06-D3(BJ)": ["doesn't stay by the paths that were found", "doesn't stay by the paths that were found", "doesn't stay by the paths that were found"], "ωB97M-V": ["doesn't stay by the paths that were found", "doesn't stay by the paths that were found", "doesn't stay by the paths that were found"]}}, "log10_of_the_precursor's_uptake_on_W(110)_over_that_on_SiO₂": {"without the inhibitor": {"r²SCAN+rVV10": [0.0, 0.0, 0.0], "rev-vdW-DF2": [0.0, 0.0, 0.0], "optB88-vdW": [0.0, 0.0, 0.0], "spread": [0.0, 0.0, 0.0]}}, "at_250_C": {"without the inhibitor": "By r²SCAN+rVV10, on W(110) the precursor binds by 4.5 eV and stays, and is assumed to be taken up at every collision, which is an upper limit, as any barrier on its way in is left out. On W(110) its bound state already has a bond far longer than in the gas, and so is partly reacted. On SiO₂ the precursor is taken up by reacting (O–H* + HfCp(NMe₂)₃ → O–Hf(C₅H₅)(NMe₂)₂* + HNMe₂), at about 10^4 s⁻¹. Its calculated uptake is within tenfold on the two by all 3 methods. It's over 1 s⁻¹ on both by all 3 methods."}}, "run_times": {"about": "Measured hours of all the calculations that this pair draws on, most of which other records share. A card is a GPU.", "programs": ["dft", "dft", "PET-MAD-S 1.6.0", "dft-python", "simple-dftd3 1.7"], "r²SCAN+rVV10": {"core_hours": 2797.03, "card_hours": 0.39}, "rev-vdW-DF2": {"core_hours": 266.08}, "optB88-vdW": {"core_hours": 288.26}, "HSE06-D3(BJ)": {"core_hours": 9.34, "card_hours": 0.12}, "ωB97M-V": {"core_hours": 26.33, "card_hours": 0.24}, "searches, and other runs": {"core_hours": 705.08, "card_hours": 0.3}}}